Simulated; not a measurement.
{"material": "amorphous SiO₂/largely crystalline HfO₂ with an oxide layer of 75% Dy and 25% Lu", "family": "dipole layers between amorphous silica and largely crystalline hafnia", "design": {"dopant": "Dy", "codopant": "Lu", "share": 25}, "added_cations_1e14_per_cm2": {"Dy": 5.44, "Lu": 1.81}, "method": "Learned potentials made this structure. NEP89 quenched the two films, and PET-MAD relaxed them, and then, with every mass set to 25 u, melted the middle of the stack at 5000 K, held it at 3200 K for 4.5 ps, cooled it to 1400 K in 9 ps and then to 100 K, and relaxed it. r²SCAN in our DFT code at 500 eV (PAW, Γ point, dipole correction) then relaxed it for up to 12 steps, towards 0.12 eV/Å. Atoms tagged 0 stayed where the potentials put them, and those tagged 2 moved as one body. The undoped stacks' and crystalline oxides' values were calculated beforehand in our DFT code, with the same PAW files. A threshold shift is the vacuum step of a blank, which is the same stack with a layer of HfO₂, less this stack's. The learned potential is poor for open 4f shells, so it melted Y in place of Dy, and only the DFT relaxation tells the two apart. There Dy is trivalent, with its 4f electrons held in the core, so their levels are left out of the gap.", "check_against_measurements": "This method missed its check: for six elements, differences between mean shifts were 0.32 V off, where 0.25 was allowed and predicting no change gives 0.44. That supports a large change's direction, and not its size. The other quantities are unchecked. Measured with Dy alone, in other stacks: about −0.25 V from a 1 nm cap, of which an unknown share reached the interface (Van Elshocht et al., Journal of Vacuum Science and Technology B 27, 209, 2009). No measured shift was compared for Lu.", "limits": "There is no silicon channel, gate metal or fixed charge, and the layer was put at the interface by hand. The potentials have no explicit long-range electrostatics. PET-MAD's energies favour large dipoles more than r²SCAN's do, so it probably exaggerates differences between layers. The slab's free faces can set its gap. The melt's height is fixed by an assumed volume for each oxide, which the added thickness mostly repeats.", "note": "This is one small glass. Its step scatters from glass to glass by 0.6 to 1.2 V, depending on the layer, so only the mean of many is a prediction. A state's shares are as our DFT code divides it among the atoms, and another division would give other shares.", "caution": "Some of these results are doubtful; see the notes after them.", "zero_of_the_shifts": "The blank only adds HfO₂ to HfO₂, which should shift nothing, yet its vacuum step lies 0.26 ± 0.05 V from that of the stack with no layer, for an unknown cause. So the zero of these shifts is unsure by about that much, and those from the blank were mostly more negative than the measured ones.", "threshold_shift_of_all_cells_V": {"mean": -0.38, "standard_error": 0.07, "cells": 128, "mean_from_the_stack_with_no_layer": -0.116}, "r2SCAN": {"vacuum_step_hafnia_less_silica_eV": -2.2, "slab_gap_eV": 3.432, "highest_filled_state_shares": {"O": 0.94, "Si": 0.0, "Hf": 0.01, "Dy": 0.04, "Lu": 0.0}, "lowest_empty_state_shares": {"O": 0.49, "Si": 0.0, "Hf": 0.51, "Dy": 0.0, "Lu": 0.0}, "threshold_shift_V": 0.971, "largest_force_left_eV_per_angstrom": 0.07, "dopants": {"Dy": {"effective_coordination_number": 5.61, "oxygen_bond_angstrom": 2.304, "share_of_its_oxygens_on_Si": 0.37, "share_of_its_oxygens_on_Hf": 0.67}, "Lu": {"effective_coordination_number": 4.52, "oxygen_bond_angstrom": 2.165, "share_of_its_oxygens_on_Si": 0.4, "share_of_its_oxygens_on_Hf": 0.6}}, "Si_O_Si_bridges": 42, "oxygens_on_one_Si": 12, "O_O_bonds": 0}, "structure_from_the_learned_potentials": {"cell_angstrom": [10.5, 10.5, 29.0], "elements": "O Si O O Si Si O O O O O Si O Si O Si O O Si O O O O Si Si O Si O Si O Si O O O Si Si O O Si O O O Si O Si O Si Si Si O O O Si Si O O O Si O O O O O O O Si O O O O O O O O O Hf Hf O O O O O O O O Hf O O O O O O O Hf O O O O O O Hf Hf O O O O Hf O Hf Hf O O O Hf Hf O O O O Hf O O O Hf O Hf O O O Hf Hf Hf O Hf O Hf O Hf Hf Hf Hf O O Hf O Dy O Dy O Dy O O O Lu O Dy O Dy Lu O Dy O O O", "tags": "10000011001001100010110110111100101010111001000100110000111000100000101021221112222212211222121221111221111112211112122111212222222222111122111111111111111111111111", "positions_angstrom": [[8.334, 9.394, 9.58], [5.124, 1.172, 6.196], [5.323, 3.706, 8.534], [8.865, 1.651, 5.898], [7.66, 2.62, 6.417], [10.136, 1.412, 6.869], [9.56, 4.091, 12.989], [4.161, 0.257, 10.342], [8.237, 4.099, 6.165], [4.528, 6.225, 8.54], [4.355, 3.918, 14.026], [8.641, 9.618, 8.025], [7.549, 8.554, 5.174], [4.707, 1.489, 11.221], [3.381, 2.435, 11.308], [0.167, 6.698, 8.56], [8.772, 8.165, 7.323], [3.753, 8.69, 9.001], [3.034, 10.063, 9.42], [9.89, 0.076, 7.747], [9.008, 3.206, 10.459], [5.312, 1.406, 12.708], [0.75, 8.021, 7.763], [9.876, 7.744, 11.423], [3.085, 4.88, 13.82], [2.434, 0.303, 8.059], [7.284, 8.605, 10.559], [10.45, 7.12, 10.065], [2.5, 3.747, 10.991], [3.321, 4.585, 9.929], [5.025, 7.752, 8.584], [9.002, 6.321, 5.355], [5.987, 1.979, 10.302], [10.246, 2.674, 7.897], [0.915, 0.263, 14.492], [6.013, 2.256, 8.73], [2.298, 0.477, 15.279], [3.163, 4.462, 7.136], [10.318, 2.609, 9.662], [2.4, 4.632, 12.34], [6.611, 9.56, 11.611], [3.552, 1.296, 5.815], [1.809, 5.321, 6.834], [7.889, 8.267, 14.123], [9.44, 5.14, 6.383], [1.423, 5.681, 8.387], [2.34, 0.419, 6.45], [8.487, 3.289, 12.029], [8.935, 7.883, 5.715], [7.305, 10.165, 7.301], [1.823, 9.821, 10.475], [1.016, 0.505, 12.843], [4.047, 4.688, 8.528], [1.264, 8.144, 6.214], [5.156, 1.198, 7.833], [0.493, 4.634, 6.114], [6.213, 7.818, 9.665], [0.63, 0.01, 11.325], [10.497, 1.125, 10.326], [9.471, 5.82, 7.861], [0.996, 1.225, 6.044], [10.416, 8.448, 5.311], [7.993, 1.935, 12.78], [2.024, 6.709, 5.968], [6.22, 2.295, 5.705], [6.49, 9.203, 6.253], [7.465, 2.416, 8.022], [5.609, 8.139, 7.108], [10.399, 6.961, 12.707], [2.268, 9.375, 5.927], [1.093, 3.422, 10.248], [5.518, 10.246, 5.518], [4.313, 4.976, 23.776], [0.376, 8.518, 20.176], [6.797, 10.224, 22.009], [8.272, 3.225, 23.395], [9.864, 6.73, 19.492], [5.445, 4.357, 17.258], [9.747, 6.124, 15.161], [1.547, 3.222, 22.01], [4.315, 8.474, 23.773], [6.794, 3.226, 22.013], [9.519, 3.233, 21.808], [4.315, 1.475, 23.773], [7.252, 3.601, 18.732], [5.682, 4.976, 22.303], [4.272, 10.227, 21.816], [8.114, 6.06, 18.824], [10.41, 7.386, 17.676], [1.547, 6.722, 22.012], [1.873, 1.47, 23.823], [9.567, 1.477, 23.762], [0.246, 10.271, 17.858], [0.434, 4.972, 22.295], [3.011, 9.953, 18.232], [7.127, 8.476, 23.824], [1.872, 4.969, 23.825], [3.233, 2.067, 19.326], [2.533, 7.832, 16.259], [6.019, 1.713, 20.173], [3.99, 6.403, 19.695], [0.437, 8.471, 22.292], [4.268, 6.727, 21.817], [8.479, 8.638, 19.352], [0.41, 1.53, 20.228], [0.987, 2.534, 17.711], [6.243, 0.389, 16.515], [6.529, 1.732, 15.062], [9.646, 1.51, 16.991], [0.437, 1.471, 22.292], [7.128, 1.474, 23.823], [4.908, 1.508, 17.558], [5.425, 8.271, 20.204], [1.554, 3.179, 19.526], [4.914, 3.395, 18.948], [1.873, 8.473, 23.823], [3.157, 4.566, 19.171], [6.796, 6.724, 22.013], [1.55, 10.222, 22.007], [6.181, 3.179, 13.77], [4.864, 7.013, 18.023], [5.493, 4.97, 20.197], [9.566, 4.977, 23.769], [7.883, 2.584, 20.118], [9.567, 8.473, 23.764], [8.273, 6.723, 23.396], [4.267, 3.23, 21.818], [9.52, 6.726, 21.808], [7.125, 4.974, 23.826], [3.018, 3.221, 23.402], [8.273, 10.223, 23.393], [5.684, 1.474, 22.301], [9.523, 10.225, 21.808], [3.019, 10.221, 23.399], [7.159, 4.267, 12.243], [7.326, 4.87, 16.98], [0.336, 4.928, 20.065], [6.759, 7.732, 18.698], [3.019, 6.721, 23.402], [5.685, 8.475, 22.301], [9.816, 10.157, 19.656], [8.615, 1.206, 18.914], [2.318, 7.263, 19.236], [1.657, 8.488, 17.893], [6.216, 9.581, 18.079], [1.23, 7.079, 14.555], [7.076, 7.024, 16.7], [8.913, 8.354, 15.96], [7.134, 4.682, 14.933], [7.009, 10.429, 13.445], [8.236, 7.468, 11.344], [0.292, 9.261, 14.843], [8.959, 3.388, 16.653], [10.288, 3.972, 14.939], [8.294, 0.073, 16.366], [4.694, 7.524, 15.846], [10.458, 1.522, 15.119], [8.27, 6.162, 13.432], [2.741, 1.234, 17.169], [3.492, 6.454, 14.106], [4.688, 10.393, 19.487], [5.526, 9.539, 15.295], [1.763, 4.742, 14.803], [10.06, 9.33, 11.596]]}, "structure_after_r2SCAN": {"cell_angstrom": [10.5, 10.5, 29.0], "elements": "O Si O O Si Si O O O O O Si O Si O Si O O Si O O O O Si Si O Si O Si O Si O O O Si Si O O Si O O O Si O Si O Si Si Si O O O Si Si O O O Si O O O O O O O Si O O O O O O O O O Hf Hf O O O O O O O O Hf O O O O O O O Hf O O O O O O Hf Hf O O O O Hf O Hf Hf O O O Hf Hf O O O O Hf O O O Hf O Hf O O O Hf Hf Hf O Hf O Hf O Hf Hf Hf Hf O O Hf O Dy O Dy O Dy O O O Lu O Dy O Dy Lu O Dy O O O", "tags": "10000011001001100010110110111100101010111001000100110000111000100000101021221112222212211222121221111221111112211112122111212222222222111122111111111111111111111111", "positions_angstrom": [[8.33, 9.405, 9.575], [5.124, 1.172, 6.196], [5.323, 3.706, 8.534], [8.865, 1.651, 5.898], [7.66, 2.62, 6.417], [10.136, 1.412, 6.869], [9.468, 4.069, 12.907], [4.075, 0.232, 10.359], [8.237, 4.099, 6.165], [4.528, 6.225, 8.54], [4.23, 3.89, 13.913], [8.641, 9.618, 8.025], [7.549, 8.554, 5.174], [4.642, 1.471, 11.191], [3.339, 2.439, 11.28], [0.167, 6.698, 8.56], [8.772, 8.165, 7.323], [3.753, 8.69, 9.001], [2.989, 10.033, 9.404], [9.89, 0.076, 7.747], [8.96, 3.186, 10.394], [5.238, 1.373, 12.678], [0.75, 8.021, 7.763], [9.809, 7.729, 11.384], [2.958, 4.846, 13.739], [2.434, 0.303, 8.059], [7.262, 8.62, 10.526], [10.442, 7.118, 10.057], [2.445, 3.732, 10.94], [3.304, 4.583, 9.92], [5.025, 7.752, 8.584], [9.002, 6.321, 5.355], [5.941, 1.948, 10.294], [10.246, 2.674, 7.897], [0.773, 0.204, 14.327], [6.013, 2.256, 8.73], [2.163, 0.425, 15.092], [3.163, 4.462, 7.136], [10.276, 2.595, 9.619], [2.255, 4.61, 12.28], [6.573, 9.584, 11.549], [3.552, 1.296, 5.815], [1.809, 5.321, 6.834], [7.738, 8.206, 13.958], [9.44, 5.14, 6.383], [1.423, 5.681, 8.387], [2.34, 0.419, 6.45], [8.407, 3.267, 11.94], [8.935, 7.883, 5.715], [7.305, 10.165, 7.301], [1.741, 9.754, 10.402], [0.946, 0.506, 12.715], [4.047, 4.688, 8.528], [1.264, 8.144, 6.214], [5.156, 1.198, 7.833], [0.493, 4.634, 6.114], [6.208, 7.809, 9.649], [0.554, -0.025, 11.225], [10.43, 1.098, 10.251], [9.471, 5.82, 7.861], [0.996, 1.225, 6.044], [10.416, 8.448, 5.311], [7.912, 1.923, 12.702], [2.024, 6.709, 5.968], [6.22, 2.295, 5.705], [6.49, 9.203, 6.253], [7.465, 2.416, 8.022], [5.609, 8.139, 7.108], [10.299, 6.914, 12.651], [2.268, 9.375, 5.927], [1.056, 3.389, 10.198], [5.518, 10.246, 5.518], [3.988, 4.939, 23.49], [0.102, 8.498, 19.905], [6.472, 10.188, 21.722], [7.947, 3.189, 23.109], [9.617, 6.708, 19.208], [5.233, 4.305, 17.05], [9.591, 6.047, 15.046], [1.222, 3.185, 21.724], [3.99, 8.437, 23.487], [6.469, 3.19, 21.727], [9.195, 3.197, 21.522], [3.99, 1.438, 23.487], [7.045, 3.586, 18.561], [5.357, 4.939, 22.017], [3.948, 10.19, 21.53], [7.868, 6.031, 18.551], [10.197, 7.346, 17.407], [1.222, 6.685, 21.726], [1.548, 1.433, 23.537], [9.242, 1.441, 23.476], [-0.037, 10.237, 17.584], [0.109, 4.936, 22.009], [2.711, 9.956, 18.04], [6.802, 8.44, 23.538], [1.547, 4.933, 23.539], [2.93, 2.032, 19.115], [2.377, 7.858, 16.064], [5.717, 1.672, 19.902], [3.715, 6.374, 19.399], [0.112, 8.434, 22.006], [3.944, 6.691, 21.531], [8.23, 8.596, 19.033], [0.054, 1.516, 19.94], [0.711, 2.534, 17.444], [5.993, 0.388, 16.303], [6.42, 1.824, 15.005], [9.353, 1.44, 16.719], [0.112, 1.435, 22.006], [6.803, 1.438, 23.537], [4.624, 1.478, 17.347], [5.131, 8.227, 19.927], [1.274, 3.173, 19.25], [4.636, 3.349, 18.707], [1.548, 8.437, 23.537], [2.881, 4.527, 18.865], [6.471, 6.688, 21.727], [1.225, 10.186, 21.72], [6.062, 3.172, 13.626], [4.605, 6.984, 17.752], [5.196, 4.941, 19.927], [9.241, 4.941, 23.483], [7.621, 2.478, 19.875], [9.242, 8.437, 23.478], [7.948, 6.687, 23.11], [3.942, 3.194, 21.532], [9.195, 6.69, 21.521], [6.8, 4.938, 23.54], [2.693, 3.184, 23.116], [7.949, 10.187, 23.107], [5.36, 1.438, 22.015], [9.198, 10.189, 21.521], [2.695, 10.185, 23.113], [7.076, 4.246, 12.107], [7.107, 4.831, 16.776], [0.06, 4.904, 19.792], [6.494, 7.696, 18.429], [2.694, 6.684, 23.116], [5.36, 8.439, 22.015], [9.538, 10.129, 19.372], [8.273, 1.112, 18.601], [2.023, 7.194, 18.97], [1.421, 8.47, 17.65], [5.949, 9.551, 17.833], [1.074, 7.015, 14.451], [6.823, 7.019, 16.462], [8.724, 8.321, 15.794], [6.95, 4.718, 14.751], [6.976, 10.422, 13.388], [8.182, 7.445, 11.274], [0.145, 9.215, 14.681], [8.707, 3.333, 16.444], [10.176, 3.94, 14.856], [8.043, -0.003, 16.031], [4.532, 7.552, 15.59], [10.29, 1.441, 14.933], [8.147, 6.105, 13.301], [2.47, 1.234, 16.964], [3.343, 6.426, 13.984], [4.413, 10.355, 19.236], [5.338, 9.582, 15.034], [1.666, 4.694, 14.757], [9.987, 9.311, 11.569]]}, "notes_on_the_results": {"known_limit": "Where our DFT code holds a lanthanide's 4f shell in the core, it uses pslibrary's PAW files with an added f projector. That projector was set by agreement with VASP, so a repeat in VASP isn't wholly independent. "}, "run_times": ["melt and quench of 2 cells with the learned potential PET-MAD, 64 runs (164 atoms): 1,991 to 6,834 s each on 4 vCPUs (AMD EPYC, Intel Xeon).", "r²SCAN relaxation in our DFT code, 128 runs (164 atoms): 151 to 884 s each on 16 vCPUs (AMD EPYC, Intel Xeon).", "HSE06 single point in our DFT code, 4 runs (164 atoms): 485 to 964 s each on 16 vCPUs (AMD EPYC, Intel Xeon)."]}